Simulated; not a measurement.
{"formula": "BaGa2", "space_group": "P6/mmm", "property": "Raman spectrum", "method": {"name": "harmonic modes at Γ, from force constants by perturbation theory in r²SCAN", "program": "The DFT code, with our own scripts for the modes and their symmetries", "known_error": "In our tests on 8 metals, half of 23 measured Raman lines were met within 2.1%, but three were 13 to 15% off."}, "notes": ["The lines' areas aren't calculated.", "The k-points can move a metal's low modes far: in our tests a denser mesh raised one by half in one metal, and made a large imaginary one real in another."], "caution": "Some of these results are doubtful; see the notes after them.", "structure": {"cell": {"a": 4.411, "c": 5.14}, "sites": [["Ba", "1a", 0, 0, 0], ["Ga", "2d", "1/3", "2/3", 0.5]], "relaxed_in": "r²SCAN", "starting_structure": "a calculated one from the Materials Project"}, "values": {"lines_allowed_by_symmetry": 1, "strongest_line_cm-1": 191, "strongest_line_percent_of_area": null, "strongest_line_efficiency_1e-9_per_cm_per_sr": null, "total_efficiency_1e-9_per_cm_per_sr": null, "lines": [{"frequency_cm-1": 191, "symmetry": "E2g", "kinetic_energy_and_motion": "Ga 100%"}], "optical_modes_by_where_symmetry_allows_them": {"Raman": "E2g", "infrared": "A2u + E1u", "neither Raman nor infrared": "B1g"}}, "ground_state": {"method": "r²SCAN", "program": "dft", "energy_above_hull_meV_per_atom": 0, "magnetic_order": "none"}, "notes_on_the_results": {"notes": ["In r²SCAN the crystal has no gap, so any laser would be in resonance.", "A separate calculation of its harmonic spectrum, by frozen waves, found no imaginary mode at its own wavevectors.", "The remaining notes are on the crystal's structure and ground state.", "Learned potentials relaxed some other structures of this formula and put them higher, and DFT didn't calculate them, so one may still be lower."]}, "run_times": {"this_property": ["r²SCAN DFPT Γ-point phonons with their ground state (3 atoms, 2,925 k-points): 1.9 min on 16 vCPUs (AMD EPYC)."]}}